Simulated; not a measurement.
{"step": "NiCl2* → NiCl* + Cl*", "covered_by": "N(CH3)2*, 4 in the cell, or 3.5 a nm²", "face": "NiSi(111)", "about": "Part of a network of reactions for the thermal atomic layer deposition of NiSi on itself. The slab was cut from the crystal at rev-vdW-DF2's lattice (a = 5.156, b = 3.364, c = 5.600 Å), and is 8.2 Å thick, with its lowest 57% of atoms held and Ni and Si outermost. In rev-vdW-DF2 it had the lowest surface energy, by only 1 to 3%, of 39 endings of 9 low-index faces that aren't polar, each in its smallest cell, at chemical potentials midway between those of the film's equilibria with its two neighbouring solids. In rev-vdW-DF2's tests of this slab with Cl, CO and an adatom, a finer k-mesh than the energies' moved an energy of adsorption by up to 0.01 eV (0.8%), a wider cell (where the site was the same) by 0.009 eV (0.7%), and more held layers by 0.03 eV (2.3%), where the percentages are of those energies' mean size.", "method": "Plane-wave PAW DFT in our DFT code. rev-vdW-DF2 made the structures and vibrations, from starts that learned potentials proposed, and r²SCAN+rVV10, optB88-vdW and RPBE are single points on those structures. optB88-vdW is close kin to rev-vdW-DF2, so their agreement shows little. RPBE has no dispersion, so it binds large fragments too weakly, to the slab and to each other. A star marks what is adsorbed. Energies are electronic, with no zero-point energy unless they say so. PET-MAD ran with D3 dispersion. The slab is Ni42Si48, with its lowest 51 atoms held, in a cell of 1.16 nm² by 25 Å, with a dipole correction. Its k-mesh is 2×2 shifted for structures and 3×3 shifted for energies, which are extrapolated from a Gaussian smearing of 0.2 eV. Each energy had a search for lower electronic states. rev-vdW-DF2's also tested for a magnet, and the other methods have spin only where it found one. In a bond or a structure the slab's atoms are marked (s) and the layer's (l), and z is from the slab's highest atom under the layer alone. Atoms count as bonded within 1.22 times the sum of their covalent radii plus 0.1 Å, and hollows of different stacking aren't told apart. Wavenumbers are with the slab held still, so by the reduced mass the stretch of a bond to one of its atoms is too low, by up to about half where that atom is much the lighter. The layer is held still too, so the stretch of a heavy atom's bond to one of its light atoms can be several times too low. The layer's copies are spectators, and whatever the equation names is added to them. Every structure has that same count, which stay whole on the slab but are arranged anew, and its energy is taken against the layer alone, as its own search arranged it, which needn't be the lowest way. What is added can squeeze the spectators into the rest of a small cell, which can cost more than on a wide face at this coverage. Only a metal atom that is added, bare or in a complex, may bond to spectators, and not if one of its ligands is their like. Any other bond to one counts as another species, and so as another step. Whether such a layer would form, or last at a process's temperature, isn't tested here. Each reactant and product is at its lowest found, in a cell of its own with the whole layer. But NiCl2* was sought by landing the free molecule, so a lower form may lie behind a barrier. A path may pass through such a form, and the values still count from the given one.", "the_layer_alone_in_rev-vdW-DF2": {"copies_by_their_bonds": {"N to 1 Si": 4}}, "search": "The learned potential PET-MAD began 18 scans and 40 guesses with the bonds half made, tried tops in 80 further arrangements of the spectators, and refined the lowest. DFT tried 3 of its lowest paths, and a lower one may exist. Moves between sites, of the spectators too, are taken to be faster than the step.", "known_errors": ["Against 15 barriers of small molecules on Ru, Rh, Ir and NiAl, derived from measurements (three are those of functionals that match molecular beams, one of them RPBE), the mean absolute error was 0.41 eV (46% of the mean size) in rev-vdW-DF2, 0.50 (55%) in r²SCAN+rVV10, 0.35 (39%) in optB88-vdW and 0.16 (18%) in RPBE. On average rev-vdW-DF2 put the 7 from the gas 0.56 eV (77%) too low, the 5 splittings on the surface 0.29 eV (31%) too low and the 3 recombinations 0.28 eV (22%) too high. In rev-vdW-DF2, 29 differences between them of over 0.2 eV (0.87 on average) were 58% off, and 86% had the right sign. So rev-vdW-DF2 missed our pass mark (0.2 eV and 25%, with differences under 50% off and 85% right in sign). RPBE met it. Trends between faces are barely tested. No measured case had a halogen, a precursor or a large ligand, or was on Mo or a silicide.", "In all 26 whole reactions that were checked against tabulated enthalpies (of metal halides, carbonyls and RuO₄), all four methods put the way from the gaseous precursor to the film too far uphill, by a mean 1.6 to 1.9 eV a molecule (47% to 57% of the mean size). Their spread doesn't show this error, and how it's shared among the steps is unknown.", "That check is of clean faces. Among spectators only two values were checked, water's binding among O on Ru and CO's barrier to burning among O on Rh (with 0.44 of a layer, against the measured 0.5), and the mean absolute error was 0.18 eV (20% of the mean size) in rev-vdW-DF2, 0.33 (37%) in r²SCAN+rVV10, 0.18 (21%) in optB88-vdW and 0.27 (30%) in RPBE. These are too few for a pass.", "A lower arrangement may exist. A fragment that is no step's reactant has seldom had such a start.", "Of 161 random states and tops on covered faces, a search twice as long from another seed found one lower by over 0.1 eV for 29 (18%), by 1.12 eV at most, and only a higher one for 25. It found one for 1 of the 2 that had none.", "In 14 random cases with no spin in the narrower cells, VASP's r²SCAN+rVV10 gave the saddles' heights over their two ends within 0.008 eV of this program's on average (1.0% of their mean size), and 0.04 eV at worst."], "outcome": "The top is a saddle that was converged on DFT's forces, with a negative curvature along its mode. DFT relaxations from its two sides gave the structures before and after it. Those could stop at 0.05 eV/Å, so either may be a shelf and no true minimum.", "top_above_the_reactants_eV": {"covered": {"rev-vdW-DF2": 0.47, "r²SCAN+rVV10": 0.59, "optB88-vdW": 0.44, "RPBE": 0.35, "range": "0.24 eV, 52% of their mean size (0.15 eV without RPBE)"}, "clean": {"rev-vdW-DF2": 0.2, "r²SCAN+rVV10": 0.25, "optB88-vdW": 0.21, "RPBE": 0.18}}, "top_above_the_free_molecule_eV": {"covered": {"rev-vdW-DF2": -2.9, "r²SCAN+rVV10": -2.65, "optB88-vdW": -2.87, "RPBE": -1.09, "range": "1.81 eV, 76% of their mean size (0.25 eV without RPBE)", "signs": "agree"}, "clean": {"rev-vdW-DF2": -3.94, "r²SCAN+rVV10": -3.8, "optB88-vdW": -3.82, "RPBE": -2.77}}, "top_above_the_products_eV": {"covered": {"rev-vdW-DF2": 1.27, "r²SCAN+rVV10": 1.37, "optB88-vdW": 1.33, "RPBE": 1.53, "range": "0.26 eV, 19% of their mean size (0.10 eV without RPBE)"}, "clean": {"rev-vdW-DF2": 0.95, "r²SCAN+rVV10": 1.03, "optB88-vdW": 0.97, "RPBE": 1.05}}, "reaction_energy_eV": {"covered": {"rev-vdW-DF2": -0.8, "r²SCAN+rVV10": -0.77, "optB88-vdW": -0.88, "RPBE": -1.18, "range": "0.41 eV, 45% of their mean size (0.11 eV without RPBE)", "signs": "agree"}, "clean": {"rev-vdW-DF2": -0.75, "r²SCAN+rVV10": -0.78, "optB88-vdW": -0.76, "RPBE": -0.87}}, "rise_of_the_top_from_the_clean_face_eV": {"rev-vdW-DF2": 1.04, "r²SCAN+rVV10": 1.15, "optB88-vdW": 0.95, "RPBE": 1.67, "range": "0.72 eV, 60% of their mean size (0.20 eV without RPBE)", "signs": "agree"}, "entrance": "PET-MAD pressed the molecule through the layer onto the slab and lifted it off in several ways, and DFT relaxed only the highest point of the lowest one or two, with the height of its centre held and springs that keep its bonds from stretching far, which can raise it. A point whose layer then moved by over 0.8 Å is passed over, so the easiest way in may be lower. It lay 5.5 Å from the slab, and at -0.85 eV against the free molecule in rev-vdW-DF2. So no clear barrier over the gas was seen, but the potential may hide one further in. The layer moved by up to 0.7 Å in that relaxation, so a point further in may lie higher.", "rates": {"about": "By transition-state theory, at kT/h over the highest in free energy of the top and the two sides, with no tunnelling, diffusion or count of equivalent paths. Where two fragments meet, a constant is per site, and is to be multiplied by both coverages. The adsorbate's atoms vibrate harmonically on a rigid slab, with imaginary modes and those under 50 cm⁻¹ raised to that, which understates the entropy of what is loosely bound. They leave out the layer's own vibrations and the entropy of its arrangements.", "°C": [200, 300, 400], "forward": {"rev-vdW-DF2_zero_point_change_to_the_top_eV": -0.01, "rev-vdW-DF2_prefactor_over_the_top_at_300_°C_per_s": "2.4e+12", "log10_rate_constant_per_s": {"rev-vdW-DF2": [7.4, 8.3, 8.9], "r²SCAN+rVV10": [6.1, 7.2, 8.0], "optB88-vdW": [7.7, 8.6, 9.1], "RPBE": [8.7, 9.4, 9.8], "range": [2.6, 2.2, 1.8], "range_without_RPBE": [1.6, 1.4, 1.1]}}, "backward": {"rev-vdW-DF2_zero_point_change_to_the_top_eV": 0.0, "rev-vdW-DF2_prefactor_over_the_top_at_300_°C_per_s": "1.1e+12", "log10_rate_constant_per_s": {"rev-vdW-DF2": [-1.4, 0.9, 2.6], "r²SCAN+rVV10": [-2.5, 0.0, 1.8], "optB88-vdW": [-2.1, 0.4, 2.1], "RPBE": [-4.2, -1.4, 0.6], "range": [2.8, 2.3, 2.0], "range_without_RPBE": [1.1, 0.9, 0.8]}}, "from_the_gas": {"about": "Of an ideal gas that is trapped at every collision, and then either leaves or takes this step, on 15 sites a nm². It assumes a free way to where the path begins, which may be a ready hole in the layer, so the real chance may be orders of magnitude lower.", "collisions_per_site_and_s_at_10_Pa": [7100.0, 6400.0, 5900.0], "log10_chance_per_collision_if_the_way_in_is_free": {"rev-vdW-DF2": [0.0, 0.0, 0.0], "r²SCAN+rVV10": [0.0, 0.0, 0.0], "optB88-vdW": [0.0, 0.0, 0.0], "RPBE": [0.0, 0.0, 0.0], "range": [0.0, 0.0, 0.0], "range_without_RPBE": [0.0, 0.0, 0.0]}}}, "in_rev-vdW-DF2": {"apart": {"NiCl2*": "Ni to 2 Ni and 3 Si; Cl to 1 Ni; Cl to 1 Si", "NiCl*": "Ni to 1 Ni and 3 Si", "Cl*": "Cl to 1 Si"}, "along_the_path": {"before": {"eV_against_the_top_on_the_structures_mesh": -0.32, "parting_Ni1–Cl2_Å": 2.23, "bonded": "Ni to 2 Ni and 3 Si; Cl to 1 Ni; Cl to 1 Si"}, "top": {"eV_against_the_top_on_the_structures_mesh": 0.0, "parting_Ni1–Cl2_Å": 3.02, "bonded": "Ni to 2 Ni and 3 Si; Cl to 1 Ni; Cl to 1 Si"}, "after": {"eV_against_the_top_on_the_structures_mesh": -0.93, "parting_Ni1–Cl2_Å": 5.4, "bonded": "Ni to 3 Ni and 3 Si; Cl to 1 Si (×2)"}}, "at_the_top": {"bonds_to_the_slab_Å": {"Ni1–Si(s)": [2.24, 2.26, 2.4], "Ni1–Ni(s)": [2.54, 2.54], "Cl2–Ni(s)": [2.33], "Cl3–Si(s)": [2.26]}, "own_bonds_Å": {"Ni1–Cl3": 2.26}, "bader_charge_e": -1.27, "bader_charges_e": {"Ni1": -0.08, "Cl2": -0.55, "Cl3": -0.64}, "work_function_eV": {"the_layer_alone": 3.69, "with_it": 4.08}, "wavenumbers_cm-1": "62i 126 132 136 146 177 192 197 298", "to_the_nearest_spectators_Å": ["Cl2–H(l) 2.48", "Cl3–H(l) 2.54", "Cl2–H(l) 2.91"], "structure_Å": "Ni1 0.00 0.00 0.40; Cl2 -2.55 -0.62 1.89; Cl3 1.50 -0.47 2.02; Ni(s) 1.37 1.05 -1.47; Si(s) -0.69 1.87 -0.66; Si(s) -1.01 -1.80 -0.47; Ni(s) -2.44 0.21 -0.28; Si(s) 2.25 -0.69 -0.10; H(l) -2.04 1.55 2.99; H(l) 1.77 -2.68 3.26; H(l) -3.46 -3.14 3.03"}}, "doubts": ["Some of these results are doubtful; see the notes after them."], "notes_on_the_results": {"doubts": ["On PET-MAD 9 of 56 starts of NiCl2* broke up, so it may split where it reaches the slab, as most of those starts put it in a ready hole in the layer. Its state is only the lowest that stayed whole.", "On PET-MAD 30 of 112 starts of NiCl2* on the clean face broke up, so it may split as it lands. Its state is only the lowest that stayed whole."]}, "run_times": ["a search for a fragment's layers with the learned potential PET-MAD (162 atoms): 6,460 s on 16 vCPUs (AMD EPYC).", "anneals by molecular dynamics, and relaxations with a learned potential, and not DFT (126 atoms): 98 s on one shared H100.", "relaxations with a learned potential, and not DFT (126 atoms): 2 s on one shared H100.", "rev-vdW-DF2 relaxation of a slab in our DFT code, 5 runs (126 atoms): 205 to 269 s each on 16 vCPUs (AMD EPYC, Intel Xeon).", "rev-vdW-DF2 single point on a slab in our DFT code, with a search for lower electronic states, 3 runs (126 to 129 atoms): 36 to 384 s each on 16 vCPUs (AMD EPYC, Intel Xeon).", "a search for a fragment's poses with the learned potential PET-MAD (93 atoms): 832 s on 16 vCPUs (AMD EPYC).", "a search for a step's saddles with the learned potential PET-MAD, 2 runs (93 to 129 atoms): 1,436 to 1,870 s each on 16 vCPUs (AMD EPYC, Intel Xeon).", "a search for a fragment's poses among spectators with the learned potential PET-MAD (129 atoms): 1,114 s on 16 vCPUs (AMD EPYC).", "rev-vdW-DF2 search for a saddle and its ends in our DFT code, with the learned potential PET-MAD choosing the steps (129 atoms): 1,118 s on 16 vCPUs (AMD EPYC).", "r²SCAN+rVV10 single point on a slab in our DFT code, with a search for lower electronic states, 2 runs (126 to 129 atoms): 253 to 292 s each on 16 vCPUs (AMD EPYC, Intel Xeon).", "optB88-vdW single point on a slab in our DFT code, with a search for lower electronic states, 2 runs (126 to 129 atoms): 67 to 72 s each on 16 vCPUs (AMD EPYC, Intel Xeon).", "RPBE single point on a slab in our DFT code, with a search for lower electronic states, 2 runs (126 to 129 atoms): 44 to 45 s each on 16 vCPUs (AMD EPYC).", "rev-vdW-DF2 force constants of an adsorbate by finite differences in our DFT code (129 atoms): 723 s on 16 vCPUs (Intel Xeon)."]}